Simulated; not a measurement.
{"formula": "ZrO2", "space_group": "Pca2_1", "property": "point defect", "of": {"defect": "interstitial Mo"}, "method": {"name": "r²SCAN supercell at one k-point, searched from several starting structures in PBEsol, corrected for its size, and set against HSE06's band edges", "program": "VASP 6.6.1, with our DFT code for the band edges and the permittivity, and pydefect 0.10.1 for the correction", "known_error": "Twenty-nine levels of Ti to Cu, nearly all in tetrahedral semiconductors, were 0.2 eV from measured ones on average, but both in gaps of over 3.5 eV were 0.8 too high; formation energies were 0.5 eV off for Schottky and Frenkel pairs, nearly all in halides, and a like calculation of neutral oxygen vacancies was 0.8 eV off; those tests had no 4d or 5d guest."}, "notes": ["Charges from +6 to 0 were calculated, in a supercell of 96 atoms whose images lie 10.6 Å apart. There, at one mean-value k-point, away from Γ, VASP relaxed 39 defect structures with PBEsol, and then, with r²SCAN, the best at each charge that the defect held. A relaxation stops, often at its first step in the second functional, once it is predicted to gain under 4 meV more in the first or 8 meV in the second, and that gain is counted. One that runs out of steps may have up to 50 meV left. The size correction (after Kumagai and Oba) uses a static permittivity of 22 to 28 by axis.", "Each charge's spin was chosen at a k-point that splits degenerate levels, and in PBEsol unless another came close there, so a higher one may be the true one. Only its likeliest places were calculated, so a lower one may have been missed. Only the nearest neighbours are listed, so longer bonds may be left out.", "The remaining notes are on the crystal's structure and ground state.", "The gap in r²SCAN is typically 20 to 30% too narrow, by our tests."], "caution": "Some of these results are doubtful; see the notes after them.", "structure": {"cell": {"a": 5.287, "b": 5.073, "c": 5.098}, "sites": [["Zr", "4a", 0.0306, 0.2336, 0], ["O", "4a", 0.1342, 0.4323, 0.3582], ["O", "4a", 0.2294, 0.9637, 0.7512]], "relaxed_in": "r²SCAN", "starting_structure": "a calculated one from the Materials Project"}, "values": {"stable_charges": null, "transition_levels": null, "formation_energy_with_fermi_level_at_valence_band_top_eV": null, "formation_energy_with_fermi_level_in_mid_gap_eV": null}, "ground_state": {"method": "r²SCAN", "program": "our DFT code", "energy_above_hull_meV_per_atom": 17, "magnetic_order": "none"}, "notes_on_the_results": {"notes": ["The band edges are HSE06's, by our DFT code, 5.5 eV apart. Aligned by the mean electrostatic potential, HSE06's valence-band top lies 0.73 eV below r²SCAN's, and its conduction-band bottom 0.38 eV above r²SCAN's, whose gap is 4.39 eV with the supercell's settings. Unless it is said below, a deep level stays put while those edges move, so its depth changes by that edge's shift.", "The defect's levels aren't settled, since at a charge of +6 the whole cell rearranged. Started from the same rearrangement, the perfect supercell gains nothing that matters in PBEsol, so the rearrangement is the defect's own, and reaches too far for this cell.", "The study goes on without counting those runs of the defect, so none of the numbers below is settled. As the Fermi level rises through the gap, the defect's charge goes from +6 to +5, then +4, then +2, then +1, then 0. (+6/+5) lies 0.74 eV above the valence-band top and 4.76 eV below the conduction-band bottom. (+5/+4) lies 2.31 eV above the valence-band top and 3.19 eV below the conduction-band bottom. (+4/+2) lies 2.58 eV above the valence-band top and 2.92 eV below the conduction-band bottom. It takes more than one electron at once, but there the charge +3 lies 0.03 eV higher, so near that a negative U isn't shown. (+2/+1) lies 3.34 eV above the valence-band top and 2.16 eV below the conduction-band bottom. (+1/0) lies 4.00 eV above the valence-band top and 1.50 eV below the conduction-band bottom.", "At a charge of +4, with two unpaired electrons and 76% of the atoms' spin on one Mo, it has 6 O at 1.93 to 2.07 Å. At a charge of +5, with one unpaired electron and 69% of the atoms' spin on one Mo, it has 6 O at 1.85 to 2.00 Å, and 3 O atoms have moved 0.7 to 0.9 Å off their sites. At a charge of +2, it has 7 O at 2.04 to 2.37 Å. At a charge of +6, it has 7 O at 1.84 to 2.09 Å, and 2 O atoms have moved 0.7 to 0.9 Å towards it. At a charge of +1, with one unpaired electron and 79% of the atoms' spin on one Mo, it has 6 O at 2.08 to 2.26 Å.", "Formation energy, not settled: 4.16 eV with the Fermi level in mid-gap (−9.53 eV at the valence-band top and 5.99 eV at the conduction-band bottom), under the conditions of growth that favour the defect most, with a chemical potential, counted from the element at 0 K, of 0.00 eV for Mo, in equilibrium with elemental Mo. Where the energy is below zero, the defect would form until it had moved the Fermi level.", "At a charge of +4 the defect can capture an electron from the conduction-band bottom, which frees 2.89 eV. Its luminescence isn't settled, since its levels aren't, so these numbers are only for information. The atoms then move, by 3.7 amu^½ Å in mass-weighted distance, and give 0.82 eV to phonons, so the emission peaks at 2.07 eV. Of that relaxation, 0.25 eV is the correction for the cell's size, mostly for the ions' polarisation beyond it. The motion and its forces are only those within the cell. By the forces that set off that motion, the phonons' mean energy is 69 meV, and so the Huang–Rhys factor is 12. That makes the band 0.56 eV wide at half its height in the cold, and 0.60 eV at 300 K. The two states' parabolas cross 1.3 eV up, which is the classical barrier to capture without light. Any error in HSE06's gap passes into these energies. This capture is at the level (+4/+3), 2.61 eV above the valence-band top and 2.89 eV below the conduction-band bottom. That isn't among the levels above, since the state at a charge of +3 misses being stable by 0.03 eV where it comes nearest. In that state, with one unpaired electron and 72% of the atoms' spin on one Mo, it has 6 O at 1.91 to 2.19 Å.", "At a charge of +6 at least one starting structure didn't settle, or rearranged the whole cell, and is left out. Where Mo has a partly filled d or f shell, its levels are less sure, since r²SCAN misplaces such a shell. No run was made at a negative charge, since the search stops where PBEsol shows no level of the defect's own for more electrons, so such a state isn't ruled out. At a charge of +6 the correction for the cell's size is 3.5 eV. It takes the charge as a point, and hasn't been tested here at so high a charge, so what rests on that state is less sure than usual.", "These further numbers aren't settled. Another state at a charge of +6 isn't counted, since the whole cell rearranged. If it is counted, then by r²SCAN's own states, at +6, +5, +4, +3, +2, +1 and 0, (+6/+2) lies 2.72 eV above the valence-band top.", "No functional gave this defect settled charges or levels, so there are none to compare. The defect wasn't calculated in DD-RSH-CAM.", "Across a series of dopants between the atoms in this crystal, r²SCAN and HSE06 agree on the trend of the levels that both give as values. Among 10 dopants, 40 pairs of those levels have the same charges and lie at least 5% of the gap apart in some functional, and both put 40 of these pairs in the same order. That leaves out any level that one of them doesn't settle, on which they may agree less. On whether a dopant can turn positive, negative, both or neither anywhere in the gap, they agree for 10 of the 10 whose stable charges both give. DD-RSH-CAM has too few of those levels to be compared.", "The remaining notes are on the crystal's structure and ground state.", "The crystal lies 17 meV per atom above another structure of this formula, a measured one (COD 2300296) in space group P2_1/c."]}, "run_times": {"this_property": ["Our DFT code, r²SCAN single point (12 atoms, 72 k-points): 4 s on 4 vCPUs (AMD EPYC).", "Our DFT code, HSE06 single point with band energies (12 atoms, 36 k-points, bands at 8 k-points): 55 s on 16 vCPUs (Intel Xeon).", "Our DFT code, r²SCAN single point with band energies (12 atoms, 128 k-points, bands at 4 k-points): 6 s on 4 vCPUs (AMD EPYC).", "Our DFT code, r²SCAN DFPT Γ-point phonons, permittivity and Born charges with their ground state (12 atoms, 72 k-points, further k-points of its own for the field's response): 13 s on 16 vCPUs (AMD EPYC).", "pydefect, finite-size charge corrections, 45 runs: 2 to 3 s each on 4 vCPUs, summing to 1.8 min.", "Its runs, timed or not, include those on the perfect crystal, and any on an element, but not those behind its hull of competing phases."]}}